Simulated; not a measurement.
{"formula": "YAuSe2", "space_group": "Pc", "property": "electric field gradients and quadrupole couplings", "method": {"name": "r²SCAN", "program": "dft", "known_error": "These runs use's own PAW data, which differ from the ground state's."}, "notes": ["The gradients are for atoms at rest. Vzz is the tensor's principal value of largest size. A coupling is the size of eQVzz/h, for the isotope's tabulated quadrupole moment Q (Stone, IAEA, INDC(NDS)-0833, 2021). A site's number counts its element's sites in the structure's order.", "Spin–orbit coupling is left out, which can move the gradients at and beside Au. In our tests it moved some heavy elements' by next to nothing, and Bi's in Bi₂Se₃ by over half."], "caution": "The crystal's structure or ground state is in some doubt; see the notes after the results.", "values": {"sites": {"Y": {"Vzz_1e21_V_per_m2": 5.45, "asymmetry": 0.01}, "Au": {"Vzz_1e21_V_per_m2": -26.9, "asymmetry": 0.73, "Vzz_axis": "towards a neighbouring Se", "isotope": "197Au", "quadrupole_coupling_size_MHz": 356, "highest_NQR_line_MHz": 193}, "Se1": {"Vzz_1e21_V_per_m2": -27.0, "asymmetry": 0.38}, "Se2": {"Vzz_1e21_V_per_m2": 1.42, "asymmetry": 0.29}}}, "structure": {"cell": {"a": 6.512, "b": 3.968, "c": 7.644, "beta": 106.91}, "sites": [["Y", "2a", 0, 0.0013, 0], ["Au", "2a", 0.3832, 0.4996, 0.5955], ["Se", "2a", 0.3682, 0.0952, 0.3416], ["Se", "2a", 0.8405, 0.4923, 0.7105]], "relaxed_in": "r²SCAN", "starting_structure": "a calculated one from the Alexandria database"}, "ground_state": {"method": "r²SCAN", "program": "dft", "energy_above_hull_meV_per_atom": 104, "magnetic_order": "none"}, "notes_on_the_results": {"notes": ["By Löwdin's projections in the DFT code, Au's d orbitals hold 9.62 electrons, and dxy + dx²−y² − (dxz + dyz)/2 − dz² is +0.16, with z along the axis of Vzz. These counts move charge from anions to cations, so they compare only between sites with like neighbours, and to about 0.03 electron. A positive imbalance makes Vzz more positive, but uneven p orbitals, which aren't counted, often outweigh it.", "The gradient at Au is less sure than the known error says. Those of linear gold(I) were 11 to 38% too small, and those of square-planar gold(III) up to 1.9 mm/s off, most of all where the measured one is near zero.", "The remaining notes are on the crystal's structure and ground state.", "Another structure of this formula, one built by analogy with a form of YAgSe₂, in space group Pnma, lies 47 meV per atom below the crystal.", "At its size, the gap in r²SCAN is typically 20 to 40% too narrow, by our tests, and can be under half the real one."]}, "run_times": {"this_property": ["r²SCAN single point with electric field gradients (8 atoms, 200 k-points): 61 s on 4 vCPUs (Intel Xeon).", "r²SCAN single point (8 atoms, 200 k-points): 49 s on 4 vCPUs (Intel Xeon).", "Together these used 7.3 vCPU-minutes."]}}